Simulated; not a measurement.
{"formula": "Ni12ZnAs3", "space_group": "P4/mmm", "property": "relaxed structure and formation energy", "method": {"name": "r²SCAN", "program": "dft", "known_error": "On magnetic metals in our tests, it missed measured formation enthalpies by 0.08 eV per atom and volumes by 2% on average. Its competing phases and elements may have used any of our builds. Put on one zero, their energies agreed within 0.13 meV per atom in nine of ten, but about one magnetic run in fifty ended in another state."}, "notes": ["A learned potential took the relaxation's first steps, and DFT finished it. No distortion of lower symmetry was looked for, except any that an order of spins or orbitals brings, so the crystal may be unstable against one.", "The hull is built from a list of measured and predicted phases of these elements, in the same method. Most of those were relaxed by a learned potential and then loosely by DFT, which in a few left the potential's cell as it was.", "In our tests the cohesive energies of 22 transition metals missed by 0.4 eV per atom on average, and a compound carries its elements' errors in proportion.", "The states at the Fermi level are averaged over about 0.1 eV.", "A label such as Ni1 counts that element's sites, in the structure's order.", "Our list of phases has no other structure of this formula, so none was compared."], "caution": "Some of these results are doubtful; see the notes after them.", "structure": {"cell": {"a": 3.542, "c": 14.206}, "sites": [["Ni", "1a", 0, 0, 0], ["Ni", "1b", 0, 0, 0.5], ["Ni", "2g", 0, 0, 0.253], ["Ni", "4i", 0, 0.5, 0.1254], ["Ni", "4i", 0, 0.5, 0.3754], ["Zn", "1c", 0.5, 0.5, 0], ["As", "1d", 0.5, 0.5, 0.5], ["As", "2h", 0.5, 0.5, 0.2434]], "relaxed_in": "r²SCAN", "before_relaxation": {"source": "a calculated one from the Alexandria database", "space_group": "P4/mmm", "cell": {"a": 3.587, "c": 14.343}, "sites": [["Ni", "1a", 0, 0, 0], ["Ni", "1b", 0, 0, 0.5], ["Ni", "2g", 0, 0, 0.2538], ["Ni", "4i", 0, 0.5, 0.1262], ["Ni", "4i", 0, 0.5, 0.3757], ["Zn", "1c", 0.5, 0.5, 0], ["As", "1d", 0.5, 0.5, 0.5], ["As", "2h", 0.5, 0.5, 0.2429]]}}, "values": {"formation_energy_eV_per_atom": -0.137, "energy_above_hull_meV_per_atom": 38, "cohesive_energy_eV_per_atom": 4.26, "band_gap_eV": 0.0, "states_at_fermi_level_per_eV_per_atom": 0.64, "unenhanced_sommerfeld_coefficient_mJ_per_K2_per_mol_of_atoms": 1.5, "density_g_per_cm3": 9.27, "volume_Å3_per_atom": 11.14, "magnetic_order": "antiferromagnetic", "kind_of_order_is_decided_in_this_method": false, "net_moment_μB_per_formula_unit": 0.0, "dimensions_of_bonding": 3, "is_polar": false, "nearest_neighbours_Å": {"Ni–As": 2.44, "Ni–Ni": 2.48, "Ni–Zn": 2.5}, "neighbours": {"Ni1": "4 Zn at 2.50 Å and 8 Ni at 2.51 Å [cuboctahedron]", "Ni2, Ni3 and Ni5": "8 Ni at 2.48 to 2.53 Å and 4 As at 2.50 to 2.58 Å", "Ni4": "2 As at 2.44 Å, 8 Ni (4 at 2.50, 2 at 2.51 and 2 at 2.53 Å) and 2 Zn at 2.51 Å", "Zn": "12 Ni (4 at 2.50 and 8 at 2.51 Å) [cuboctahedron]", "As1 and As2": "12 Ni at 2.44 to 2.58 Å [AsNi₁₂ cuboctahedron]"}, "shortest_distances_of_other_pairs_Å": {"Zn–Zn": 3.54}, "lowest_mixture_of_other_formulas": [{"formula": "Ni12As5", "space_group": "I4/m", "share_of_atoms": 0.637, "formation_energy_eV_per_atom": -0.224, "structure_is_by_analogy": true}, {"formula": "Ni", "share_of_atoms": 0.237}, {"formula": "NiZn", "space_group": "P4/mmm", "share_of_atoms": 0.125, "formation_energy_eV_per_atom": -0.254, "structure_is_from": "the Materials Project"}], "energy_above_that_mixture_meV_per_atom": 38}, "notes_on_the_results": {"notes": ["Through their 4 As, Ni2, Ni3 and Ni5 each share edges with 12 Ni, and corners with 20 Ni (Ni–As–Ni 116 to 180°). Through its 2 As, Ni4 shares edges with 3 Ni, and corners with 16 Ni (Ni–As–Ni 62 to 177°). That count leaves out Zn.", "The formation energy is relative to ferromagnetic fcc Ni, hcp Zn and black As (not its usual form).", "The relaxed crystal is itself among the listed phases, one from Alexandria.", "The magnetic order is undecided, since the lowest states are too close to rank with confidence. DFT often gives a metal weak moments that the real one lacks, so this one's may not be real."]}, "run_times": {"relaxation_and_ground_state": ["The learned potential PET-OMat, first guess at the structure, which DFT may not use (16 atoms): 11 s on 4 vCPUs (AMD EPYC).", "r²SCAN single point, 7 runs (16 atoms): from 10 s (196 k-points, light settings) to 48 s (196 k-points, spin-polarised, light settings) on 4 vCPUs (AMD EPYC), summing to 3.1 min.", "r²SCAN single point, 14 runs: from 14 s (16 atoms, 196 k-points, spin-polarised, light settings) to 6.1 min (32 atoms, 784 k-points, spin-polarised) on 16 vCPUs, summing to 15 min.", "r²SCAN relaxation, 3 runs (5 steps): from 15 s (16 atoms, 256 k-points, spin-polarised) to 2.9 min (32 atoms, 784 k-points, spin-polarised) on 16 vCPUs (AMD EPYC), summing to 3.4 min.", "r²SCAN relaxation (32 atoms, 128 k-points, spin-polarised, 5 steps): 2.5 min on 16 vCPUs (AMD EPYC).", "r²SCAN single point with band energies (32 atoms, 784 k-points, bands at 96 k-points, spin-polarised): 5.7 min on 16 vCPUs (AMD EPYC).", "Together these used 7.3 vCPU-hours."]}}